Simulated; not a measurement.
{"formula": "CaScAlSiO6", "space_group": "P2_1/c", "property": "Bader charges", "method": {"name": "r²SCAN, with Bader's analysis of the density", "program": "our DFT code", "known_error": "In our tests on over 100 crystals, our DFT code's and VASP's mean charges of an element differed by 0.01 e in the median, and by about 0.3 e at most, in perchlorates, where our DFT code's match a calculation with all the electrons."}, "notes": ["Sites are numbered by element in the order of the structure's list, and are given only where an element's atoms differ by 0.05 e or more.", "A Bader charge is not an oxidation state: in a salt it's usually smaller, and in an alloy it also counts how the atoms share the space.", "Our own script averages the atoms' charges, and gives any maximum of the density on a bond between two like atoms of a non-metal or metalloid to those atoms.", "The remaining notes are on the crystal's structure and ground state.", "The gap in r²SCAN is typically 20 to 30% too narrow, by our tests."], "values": {"mean_charges_e": {"Ca": 1.63, "Sc": 2.13, "Al": 2.57, "Si": 3.32, "O": -1.61}, "charges_of_unlike_sites_e": {"O1": -1.6, "O2": -1.59, "O3": -1.69, "O4": -1.69, "O5": -1.54, "O6": -1.53}, "mean_basin_volumes_Å3": {"Ca": 11.8, "Sc": 8.3, "Al": 3.5, "Si": 2.8, "O": 15.1}}, "structure": {"cell": {"a": 5.457, "b": 8.997, "c": 9.921, "beta": 106.01}, "sites": [["Ca", "4e", 0.2492, 0.1887, 0.4976], ["Sc", "4e", 0.2593, 0.5965, 0.5013], ["Al", "4e", 0.4447, 0.5895, 0.2109], ["Si", "4e", 0.0592, 0.5939, 0.7925], ["O", "4e", 0.0177, 0.0916, 0.8792], ["O", "4e", 0.0342, 0.7457, 0.3604], ["O", "4e", 0.1334, 0.5141, 0.1487], ["O", "4e", 0.3483, 0.5271, 0.8552], ["O", "4e", 0.4645, 0.0909, 0.1066], ["O", "4e", 0.4666, 0.7447, 0.6287]], "relaxed_in": "r²SCAN", "starting_structure": "a calculated one from the Materials Project"}, "ground_state": {"method": "r²SCAN", "program": "our DFT code", "energy_above_hull_meV_per_atom": 11, "magnetic_order": "none"}, "run_times": {"this_property": ["Our DFT code, r²SCAN single point with Bader charges (40 atoms, 84 k-points): 26 s on 16 vCPUs (AMD EPYC)."]}}